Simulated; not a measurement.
{"series": "Si on Nb's site in different crystals", "what_changes": "the host, in order of its band gap", "about": "These values are gathered from the members' own records, and the series may have further members that aren't given here. A pair of members is compared in the methods that have both. The methods disagree on it if two put it in opposite orders, each by more than any stated margin, and it's otherwise too close to tell if one is within that margin. Signs are counted likewise. A percentage is null where the mean size is within the margin. Agreement between methods doesn't show that they're right.", "quantities": [{"quantity": "formation energy from the elements at 0 K, with the Fermi level in mid-gap, in eV", "methods_and_checks": ["The guest comes from its element at 0 K, and any atom that it replaces returns to its own, so no compound limits their chemical potentials. The Fermi level is in the middle of HSE06's gap, and each method has its own lowest charge there. The elements have r²SCAN's structures and magnetic orders in each method, but for weak moments and moves worth under 0.05 eV, and any change that r²SCAN found in a larger supercell is added in each. Unless it's noted otherwise, the r²SCAN and rev-vdW-DF2 values are VASP's, shifted by our DFT code's difference from it on single points in r²SCAN. The HSE06 value comes from the same code and supercells as its levels, with no dispersion forces. The rev-vdW-DF2 value comes from single points in VASP on r²SCAN's structures and spins, at each charge within 0.5 eV of the lowest in r²SCAN. HSE06's and rev-vdW-DF2's formation energies haven't been checked against measurements."], "members": [{"member": "Nb2O5 (C2/c)", "note": "HSE06's value rests on elemental Nb, and a hybrid is poorly suited to a metal with partly filled d bands. The shift of VASP's values is 0.84 eV upwards.", "r²SCAN": 3.01, "HSE06": 3.11, "rev-vdW-DF2": 2.73}, {"member": "LiNbO3 (R3c)", "note": "HSE06's value rests on elemental Nb, and a hybrid is poorly suited to a metal with partly filled d bands. The shift of VASP's values is 0.76 eV upwards.", "r²SCAN": 2.87, "HSE06": 2.9, "rev-vdW-DF2": 2.55}], "agreement": {"margin": 0.1, "all methods": {"on_each_member's_sign": {"agree": 2, "disagree": 0}, "on_each_pair's_order": {"agree": 1, "disagree": 0}}, "HSE06 against r²SCAN": {"on_each_member's_sign": {"agree": 2, "disagree": 0}, "on_each_pair's_order": {"agree": 1, "disagree": 0}, "mean_difference": 0.065, "mean_absolute_difference_as_percent_of_the_mean_size": 2.2, "mean_absolute_difference_in_changes_between_members_as_percent_of_their_mean_size": 50.0}, "rev-vdW-DF2 against r²SCAN": {"on_each_member's_sign": {"agree": 2, "disagree": 0}, "on_each_pair's_order": {"agree": 1, "disagree": 0}, "mean_difference": -0.3, "mean_absolute_difference_as_percent_of_the_mean_size": 10.2, "mean_absolute_difference_in_changes_between_members_as_percent_of_their_mean_size": 28.6}}}]}